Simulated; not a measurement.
{"defect": "a vacancy of Si", "place": "3.2 Å into the 4H-SiC from interface 1, the Si face, (0001), of 4H-SiC under nitrided SiO₂", "stack": "nitrided SiO₂ on the polar faces of 4H-SiC", "series": ["the Si vacancy in a stack of nitrided SiO₂ on the polar faces of 4H-SiC, by its depth at interface 1, the Si face, (0001), of 4H-SiC under nitrided SiO₂"], "model": "The clean cell has 283 atoms and is 11.1 × 11.1 Å in the plane. It repeats 15 Å of 4H-SiC and 12 Å of amorphous SiO₂, with no vacuum. In the plane the 4H-SiC has r²SCAN's lattice constant (a = 3.078 Å). The film is one small, fully bonded network of about 2.3 g/cm³, which stands in for the glass. It has five N atoms near interface 1, but its band edges and permittivity are taken as the pure oxide's. Interface 1 has six Si–O and five Si–N bonds to the film, with one C adatom on three Si. Interface 2 has three C–Si and three C–O bonds to the film, with eight threefold N atoms in place of C. The cell is one of 48 networks that were annealed by switching bonds under a model of springs, with three H atoms on chosen sorts of site. The learned potential PET-MAD relaxed the lowest, and r²SCAN chose among eight for a low energy, a clean gap, a small field in the channel and a usual density. The cell was aged until 47 anneals and pushes with PET-MAD proposed nothing that r²SCAN put 0.01 eV lower. r²SCAN then relaxed its atoms and its period. A real interface has many local structures, and this is only one.", "method": "Plane-wave PAW DFT in our DFT code, with waves that fade out about a cutoff of 510 eV and end at 561, the one k-point (¼, ¼, ¼) and 0.01 eV of Gaussian smearing. The meta-GGA r²SCAN and the screened hybrid HSE06 each relaxed all the atoms, at a fixed lattice. The learned potential PET-MAD, which knows no charge, relaxed 80 starts near this site and proposed 26 forms. Rough neutral single points, and then the relaxed states' orbitals, suggested which charges could be stable with the Fermi level between about -0.2 and 3.4 eV on HSE06's scale below. No charge past ±4 was tried, nor past ±2 in a cell that differs from the clean one only by an O atom or an added H. r²SCAN relaxed the likeliest forms, and some that were built by rule, with the charge +4, +2, +1, 0, −1, −2, −3 or −4. In each charge that it held, it also relaxed any new form among the lowest two that another learned potential found from those forms and 32 or more distortions. That search had two rounds, whose starts and forms are counted together, repeats included. The second had more and other distortions, and handed up to twice as many forms to r²SCAN. HSE06 relaxed the lowest of them and further starts, with the charge +2, +1, 0, −1, −2, −3 or −4. Each charge's lowest state was then solved again, in every functional, with a free spin and a search for lower electronic states. A charge counts only if it stays at the defect. Its periodic images are removed by this study's own solution of Komsa and Pasquarello's model, with a Gaussian charge and a fitted dipole between layers of calculated permittivity, lined up at the far atoms. As a check, HSE06 relaxed each state again in a cell of twice the area, without that search. A layer's band edges are calculated apart, in the same functional on a k-mesh, and lined up by the potential at its inner atoms. They are the bulk material's, and lack a thin layer's confinement, though a monolayer's are those of the lone sheet. A crystal's have r²SCAN's shift from spin–orbit coupling, which nothing else has, and a glass's lie in the tails of its bands. No energy has vibrations or temperature.", "known_errors": "Against 10 measured levels of dangling bonds at Si and SiC under SiO₂, HSE06 was 0.58 eV off on average (28% of the gap). That failed our check, as it did no better between like cases than predicting no change. On Si its +1/0 levels were on average 0.31 eV too low (28%), and its 0/−1 levels 0.13 eV too high (12%). On SiC those of a C adatom over a second-layer C, which may not be the measured centre, were 2.01 eV too high (62%). On the hollow site, which was tried afterwards, its +1/0 level was 0.43 eV too low (13%), and its 0/−1 level 0.92 eV too high (28%). Against 46 measured levels of main-group defects in bulk crystals, placed in the middle of such stacks' channels, HSE06 gave a value for 43, and was 0.13 eV off on average (7% of the gap). That missed our marks, but beat predicting no change between like cases. Against 24 measured levels of transition metals placed likewise, HSE06 was 0.18 eV off on average (13% of the gap). That passed our check. Against 9 measured levels in insulators, which are less surely assigned, HSE06 gave a value for 7, and was 0.54 eV off on average (8% of the insulator's calculated gap), mostly too low. That missed our marks, but beat predicting no change between like cases. Against 36 measured valence offsets at insulators, HSE06 was 0.73 eV off on average (36% of their size), mostly too low. That missed our marks, but beat predicting no change between like cases. HSE06's isotropic hyperfine couplings were a median of 22% from 9 measured ones. That missed our marks, but beat predicting no change between like cases. A 4×4 k-mesh moved r²SCAN's formation energies of seven defects by up to 0.03 eV (about 1%) in a stack on Si that is 12 Å wide, and a Si vacancy's by 0.18 eV (about 5%) in one of 11 Å. The search for forms had one round unless the method says two, and it can miss a lower one, above all in a glass. After one round, a harder search put some charge over 0.1 eV lower in r²SCAN in 18 of 70 random defects, by 0.55 eV on average (19% of those formation energies) and up to 1.3. After two, a third round did so in 8 of 50 others, by 0.47 eV on average (23% of those formation energies) and up to 1.0. A state with fewer than two unpaired electrons had our DFT code's light search for lower electronic states, and its standard one lowered none of 180 such states. In 139 defects, VASP's r²SCAN levels on the same structures differed by 0.02 eV on average (0.8% of the first layer's HSE06 gap).", "notes": ["In HSE06's charge +2, +1 and 0 a neighbouring C has moved into the vacant site and left its own, which makes another defect. So a level between such a charge and another joins two different defects.", "In HSE06's charge +2 and +1 the defect's rebonding has left Si139 short of a bond, about 3 Å away and 3.2 Å into the 4H-SiC from interface 1, the Si face, (0001), of 4H-SiC under nitrided SiO₂. A carrier on such an atom counts as staying at the defect, but the place given and the model of the images don't follow it there. ", "HSE06's charge 0 has opposed spins, and is a broken-symmetry state.", "At a level outside the gap of 4H-SiC, one of the two charges would in time give its carrier to those bands. It stays at the defect here, since this thin cell's gap is wider or its own atoms hold it."], "conventions": "Edges, levels and orbitals count from each functional's own valence edge of 4H-SiC, where that layer comes nearest to the defect. A formation energy has the Fermi level there, and exchanges atoms with Si. A solid element has its r²SCAN structure, a dense k-mesh, and no spin unless it's Cr, Mn, Fe, Co or Ni. Atoms keep their numbers in the clean stack. The near atoms' places count from the defect's centre, with z across the layers. Each is at its periodic image nearest that, so a bond may cross the cell's edge. An IAO charge is an atom's charge in our DFT code's intrinsic atomic orbitals. A distortion includes any shift of whole layers against each other, which so small a cell can exaggerate.", "the_site_in_the_clean_stack_in_HSE06": {"atoms": [{"atom": "Si136", "bonds_angstrom": ["C 1.889", "C 1.889", "C 1.890", "C 1.987"], "bond_angles_degrees": [107.0, 107.9, 108.0, 110.1, 110.8, 112.9], "iao_charge": 1.05}], "distances_between_its_neighbours_angstrom": [3.04, 3.05, 3.06, 3.18, 3.19, 3.23]}, "band_edges_eV": {"HSE06": {"4H-SiC": {"valence": 0.0, "conduction": 3.13}, "amorphous SiO₂": {"valence": -2.52, "conduction": 4.95}}, "HISS": {"4H-SiC": {"valence": 0.0, "conduction": 3.67}, "amorphous SiO₂": {"valence": -2.9, "conduction": 5.64}}, "TASK": {"4H-SiC": {"valence": 0.0, "conduction": 2.96}, "amorphous SiO₂": {"valence": -2.35, "conduction": 6.15}}, "r²SCAN": {"4H-SiC": {"valence": 0.0, "conduction": 2.6}, "amorphous SiO₂": {"valence": -2.09, "conduction": 4.27}}, "G₀W₀ from HSE06, in the bulk crystal, on HSE06's scale, with no like correction to the defect's levels": {"known_error": "G₀W₀'s edges aren't shown to be better than the hybrids'. It has no vertex terms or vibrations, its gap of Si is 1.41 eV, or 26% over the 1.12 measured at room temperature, and a start from r²SCAN made seven crystals' gaps 6 to 15% narrower.", "4H-SiC": {"valence": -0.68, "conduction": 3.01}}}, "lowest held charges as the Fermi level rises through the gap of 4H-SiC": {"HSE06": ["+2", "+1", "0", "−2", "−3"], "HISS": ["+2", "+1", "0", "−1", "−2", "−3"], "TASK": ["+2", "+1", "−1", "−2", "−3", "−4"], "r²SCAN": ["+2", "+1", "−1", "−2", "−3"]}, "charge_transition_levels": [{"charges": "+2/+1", "eV": {"HSE06": 1.01, "HISS": 1.16, "TASK": 0.73, "r²SCAN": 0.64}, "against 4H-SiC": {"in the gap": ["HSE06", "HISS", "TASK", "r²SCAN"]}, "in_HSE06": {"both_charges_can_be_the_lowest": true, "mass_weighted_distortion_angstrom_root_u": 0.9, "from the edges of 4H-SiC, eV": {"over_valence": 1.01, "under_conduction": 2.12}, "from the edges of amorphous SiO₂, eV": {"over_valence": 3.53, "under_conduction": 3.94}, "at the fixed atoms of charge +2": {"vertical_level_eV": 1.41, "relaxation_energy_eV": 0.4}, "at the fixed atoms of charge +1": {"vertical_level_eV": 0.58, "relaxation_energy_eV": 0.43}, "eV in a cell of twice the area": 1.01}}, {"charges": "+1/0", "eV": {"HSE06": 1.8, "HISS": 2.1, "TASK": 1.58, "r²SCAN": 1.41}, "against 4H-SiC": {"in the gap": ["HSE06", "HISS", "TASK", "r²SCAN"]}, "in_HSE06": {"both_charges_can_be_the_lowest": true, "mass_weighted_distortion_angstrom_root_u": 1.3, "from the edges of 4H-SiC, eV": {"over_valence": 1.8, "under_conduction": 1.33}, "from the edges of amorphous SiO₂, eV": {"over_valence": 4.32, "under_conduction": 3.15}, "at the fixed atoms of charge 0": {"vertical_level_eV": 1.37, "relaxation_energy_eV": 0.43}, "eV in a cell of twice the area": 1.83}}, {"charges": "+1/−1", "eV": {"HSE06": 2.01, "HISS": 2.15, "TASK": 1.34, "r²SCAN": 1.33}, "against 4H-SiC": {"in the gap": ["HSE06", "HISS", "TASK", "r²SCAN"]}}, {"charges": "0/−1", "eV": {"HSE06": 2.21, "HISS": 2.2, "TASK": 1.09, "r²SCAN": 1.26}, "against 4H-SiC": {"in the gap": ["HSE06", "HISS", "TASK", "r²SCAN"]}, "in_HSE06": {"both_charges_can_be_the_lowest": false, "mass_weighted_distortion_angstrom_root_u": 10.5, "note": "The two charges differ in their bonds, so the distortion and any relaxation energy include that rebonding, which may have a barrier.", "from the edges of 4H-SiC, eV": {"over_valence": 2.21, "under_conduction": 0.93}, "from the edges of amorphous SiO₂, eV": {"over_valence": 4.73, "under_conduction": 2.74}, "at the fixed atoms of charge 0": {"vertical_level_eV": 3.09, "relaxation_energy_eV": 0.88}, "at the fixed atoms of charge −1": {"vertical_level_eV": 1.06, "relaxation_energy_eV": 1.15}, "eV in a cell of twice the area": 2.17}}, {"charges": "0/−2", "eV": {"HSE06": 2.16, "HISS": 2.39, "TASK": 1.37, "r²SCAN": 1.48}, "against 4H-SiC": {"in the gap": ["HSE06", "HISS", "TASK", "r²SCAN"]}, "in_HSE06": {"both_charges_can_be_the_lowest": true, "mass_weighted_distortion_angstrom_root_u": 10.6, "note": "The two charges differ in their bonds, so the distortion and any relaxation energy include that rebonding, which may have a barrier.", "from the edges of 4H-SiC, eV": {"over_valence": 2.16, "under_conduction": 0.98}, "from the edges of amorphous SiO₂, eV": {"over_valence": 4.68, "under_conduction": 2.79}, "eV in a cell of twice the area": 2.16}}, {"charges": "−1/−2", "eV": {"HSE06": 2.1, "HISS": 2.58, "TASK": 1.65, "r²SCAN": 1.71}, "against 4H-SiC": {"in the gap": ["HSE06", "HISS", "TASK", "r²SCAN"]}, "in_HSE06": {"both_charges_can_be_the_lowest": false, "mass_weighted_distortion_angstrom_root_u": 1.0, "from the edges of 4H-SiC, eV": {"over_valence": 2.1, "under_conduction": 1.03}, "from the edges of amorphous SiO₂, eV": {"over_valence": 4.63, "under_conduction": 2.85}, "at the fixed atoms of charge −1": {"vertical_level_eV": 2.53, "relaxation_energy_eV": 0.43}, "at the fixed atoms of charge −2": {"vertical_level_eV": 1.75, "relaxation_energy_eV": 0.35}, "eV in a cell of twice the area": 2.15}}, {"charges": "−2/−3", "eV": {"HSE06": 2.77, "HISS": 3.15, "TASK": 2.4, "r²SCAN": 2.41}, "against 4H-SiC": {"in the gap": ["HSE06", "HISS", "TASK", "r²SCAN"]}, "in_HSE06": {"both_charges_can_be_the_lowest": true, "mass_weighted_distortion_angstrom_root_u": 0.8, "from the edges of 4H-SiC, eV": {"over_valence": 2.77, "under_conduction": 0.37}, "from the edges of amorphous SiO₂, eV": {"over_valence": 5.29, "under_conduction": 2.18}, "at the fixed atoms of charge −2": {"vertical_level_eV": 3.13, "relaxation_energy_eV": 0.36}, "at the fixed atoms of charge −3": {"vertical_level_eV": 2.43, "relaxation_energy_eV": 0.34}, "eV in a cell of twice the area": 2.86}}, {"charges": "−3/−4", "eV": {"HSE06": 3.24, "HISS": 3.72, "TASK": 2.92, "r²SCAN": 2.88}, "against 4H-SiC": {"over the conduction edge": ["HSE06", "HISS", "r²SCAN"], "in the gap": ["TASK"]}, "in_HSE06": {"both_charges_can_be_the_lowest": true, "mass_weighted_distortion_angstrom_root_u": 0.9, "from the edges of 4H-SiC, eV": {"over_valence": 3.24, "under_conduction": -0.11}, "from the edges of amorphous SiO₂, eV": {"over_valence": 5.76, "under_conduction": 1.71}, "at the fixed atoms of charge −3": {"vertical_level_eV": 3.63, "relaxation_energy_eV": 0.39}, "at the fixed atoms of charge −4": {"vertical_level_eV": 2.89, "relaxation_energy_eV": 0.35}, "eV in a cell of twice the area": 3.25}}], "U = E(q+1) + E(q−1) − 2E(q), in eV, by q": {"+1": {"HSE06": 0.79, "HISS": 0.94, "TASK": 0.86, "r²SCAN": 0.77}, "0": {"HSE06": 0.41, "HISS": 0.1, "TASK": -0.5, "r²SCAN": -0.16}, "−1": {"HSE06": -0.11, "HISS": 0.38, "TASK": 0.56, "r²SCAN": 0.45}, "−2": {"HSE06": 0.66, "HISS": 0.57, "TASK": 0.75, "r²SCAN": 0.7}, "−3": {"HSE06": 0.47, "HISS": 0.57, "TASK": 0.52, "r²SCAN": 0.47}}, "charge_states": [{"charge": "+2", "formation_energy_eV": {"HSE06": 4.0, "HISS": 4.04, "r²SCAN": 4.76}, "in_HSE06": {"net_spin_moment_mu_B": 0, "atoms": [{"atom": "C121", "bonds_angstrom": {"C122": 1.525, "Si144": 1.962, "Si150": 1.971, "Si106": 2.0}, "bond_angles_degrees": [99.8, 100.9, 103.3, 103.9, 122.6, 123.4], "iao_charge": -0.71, "iao_charge_in_the_clean_stack": -1.06}, {"atom": "C131", "bonds_angstrom": {"C122": 1.507, "Si147": 1.964, "Si116": 1.99, "Si141": 2.001}, "bond_angles_degrees": [100.4, 101.5, 104.1, 104.3, 121.9, 122.1], "iao_charge": -0.71, "iao_charge_in_the_clean_stack": -1.05}, {"atom": "C122", "bonds_angstrom": {"C131": 1.507, "C121": 1.525, "C151": 1.567}, "bond_angles_degrees": [118.1, 119.7, 120.6], "iao_charge": 0.18, "iao_charge_in_the_clean_stack": -1.08}, {"atom": "C151", "bonds_angstrom": {"C122": 1.567, "Si167": 1.952, "Si166": 1.973, "Si172": 1.996}, "bond_angles_degrees": [101.7, 104.1, 106.7, 112.9, 113.3, 118.3], "iao_charge": -0.74, "iao_charge_in_the_clean_stack": -1.03}, {"atom": "Si107", "bonds_angstrom": {"C94": 1.878, "C92": 1.88, "C91": 1.886, "Si137": 2.606}, "bond_angles_degrees": [72.1, 108.1, 109.9, 111.8, 122.8, 124.5], "iao_charge": 0.75, "iao_charge_in_the_clean_stack": 1.06}, {"atom": "Si137", "bonds_angstrom": {"C152": 1.74, "C123": 1.857, "C133": 1.869, "Si107": 2.606}, "bond_angles_degrees": [99.4, 101.1, 101.5, 102.3, 116.6, 137.2], "iao_charge": 0.86, "iao_charge_in_the_clean_stack": 1.1}, {"atom": "Si139", "bonds_angstrom": {"C127": 1.831, "C125": 1.836, "C154": 1.838}, "bond_angles_degrees": [111.9, 115.1, 116.5], "iao_charge": 1.03, "iao_charge_in_the_clean_stack": 1.06}], "distances_across_the_defect_angstrom": {"C131–C122": 1.51, "C121–C122": 1.53, "C122–C151": 1.57, "C121–C131": 2.6, "C131–C151": 2.66, "C121–C151": 2.69}, "new_bonds_angstrom": {"C121–C122": 1.53, "C122–C131": 1.51, "C122–C151": 1.57}, "broken_bonds_angstrom": {"Si107–C122": 3.61, "C122–Si137": 3.55, "C122–Si139": 3.65}, "largest_move_of_a_host_atom_angstrom": {"within 5 Å": 2.41, "beyond": 0.19}, "localised_orbitals": [{"eV": 1.31, "spin": "both", "filling": 0.0, "share_on_the_near_atoms": 0.74, "largest_shares": {"C122": 0.32, "C131": 0.06, "C121": 0.06, "C151": 0.05}}], "included_correction_for_periodic_images_eV": 0.3, "near_atoms_angstrom": {"C122": [-0.09, -0.48, 0.16], "C121": [-1.44, -0.49, -0.54], "C131": [1.08, -1.13, -0.53], "C151": [0.02, -0.12, 1.68], "Si166": [-1.19, 1.35, 2.22], "Si144": [-2.9, 0.73, -0.05], "Si167": [1.76, 0.41, 2.39], "Si147": [2.94, -0.76, -0.02], "Si116": [1.22, -1.2, -2.52], "Si106": [-1.65, -0.49, -2.53], "Si137": [-0.79, 2.93, -0.54], "Si150": [-2.13, -2.26, 0.0], "C152": [-0.73, 2.8, 1.19], "Si141": [0.79, -3.04, 0.01], "C91": [0.0, 0.06, -3.16], "Si107": [0.4, 1.81, -2.58], "Si172": [-0.45, -1.86, 2.54], "Si139": [2.3, 2.27, -0.02], "C154": [2.11, 2.16, 1.8], "C125": [3.39, 0.96, -0.69], "C133": [-2.56, 2.41, -0.83], "C94": [2.13, 2.25, -3.17], "C92": [-0.89, 3.01, -3.24], "C127": [2.57, 3.97, -0.67], "C123": [-0.4, 4.73, -0.8]}}, "change of HSE06's formation energy in a cell of twice the area, eV": -0.03, "higher_forms_without_the_electronic_search": {"HSE06": [{"eV_higher": 0.3, "net_spin_moment_mu_B": 0, "new_bonds_angstrom": {"Si107–C151": 1.95, "C121–C122": 1.52, "C122–C131": 1.52, "C122–C151": 1.5, "Si137–C151": 1.95, "Si139–C151": 1.98}, "broken_bonds_angstrom": {"Si107–C122": 2.75, "C122–Si137": 3.01, "C122–Si139": 3.04, "C151–Si166": 3.62, "C151–Si167": 3.72, "C151–Si172": 4.82}}], "r²SCAN": [{"eV_higher": 0.2, "net_spin_moment_mu_B": 0, "new_bonds_angstrom": {"C121–C151": 1.52, "C122–C151": 1.51, "C131–C151": 1.52}, "broken_bonds_angstrom": {"C151–Si166": 3.61, "C151–Si167": 3.62, "C151–Si172": 3.73}}, {"eV_higher": 0.86, "net_spin_moment_mu_B": 0, "new_bonds_angstrom": {"C121–C122": 1.54, "C121–C131": 1.52, "C121–C151": 1.59}, "broken_bonds_angstrom": {"Si106–C121": 3.62, "C121–Si144": 3.51, "C121–Si150": 3.53}}]}}, {"charge": "+1", "formation_energy_eV": {"HSE06": 5.01, "HISS": 5.2, "r²SCAN": 5.4}, "in_HSE06": {"net_spin_moment_mu_B": 1, "atoms": [{"atom": "C121", "bonds_angstrom": {"C122": 1.588, "Si150": 1.91, "Si144": 1.925, "Si106": 1.962}, "bond_angles_degrees": [100.2, 101.4, 105.3, 105.6, 120.5, 122.0], "iao_charge": -0.75, "iao_charge_in_the_clean_stack": -1.06}, {"atom": "C131", "bonds_angstrom": {"C122": 1.565, "Si141": 1.926, "Si147": 1.928, "Si116": 1.958}, "bond_angles_degrees": [101.7, 101.8, 106.2, 106.2, 119.7, 120.0], "iao_charge": -0.74, "iao_charge_in_the_clean_stack": -1.05}, {"atom": "C122", "bonds_angstrom": {"C131": 1.565, "C121": 1.588, "C151": 1.616}, "bond_angles_degrees": [116.7, 119.5, 120.4], "iao_charge": -0.04, "iao_charge_in_the_clean_stack": -1.08}, {"atom": "C151", "bonds_angstrom": {"C122": 1.616, "Si167": 1.921, "Si172": 1.931, "Si166": 1.943}, "bond_angles_degrees": [102.0, 104.7, 108.7, 110.7, 115.2, 116.0], "iao_charge": -0.76, "iao_charge_in_the_clean_stack": -1.03}, {"atom": "Si107", "bonds_angstrom": {"C92": 1.886, "C94": 1.888, "C91": 1.891, "Si137": 2.571}, "bond_angles_degrees": [73.0, 107.3, 109.7, 111.1, 123.3, 124.9], "iao_charge": 0.74, "iao_charge_in_the_clean_stack": 1.06}, {"atom": "Si137", "bonds_angstrom": {"C152": 1.742, "C123": 1.861, "C133": 1.872, "Si107": 2.571}, "bond_angles_degrees": [99.5, 101.1, 101.5, 102.6, 115.8, 137.2], "iao_charge": 0.86, "iao_charge_in_the_clean_stack": 1.1}, {"atom": "Si139", "bonds_angstrom": {"C125": 1.83, "C127": 1.831, "C154": 1.834}, "bond_angles_degrees": [112.6, 115.1, 116.2], "iao_charge": 1.05, "iao_charge_in_the_clean_stack": 1.06}], "distances_across_the_defect_angstrom": {"C131–C122": 1.57, "C121–C122": 1.59, "C122–C151": 1.62, "C121–C131": 2.68, "C131–C151": 2.75, "C121–C151": 2.78}, "new_bonds_angstrom": {"Si107–Si137": 2.57, "C121–C122": 1.59, "C122–C131": 1.57, "C122–C151": 1.62}, "broken_bonds_angstrom": {"Si107–C122": 3.58, "C122–Si137": 3.52, "C122–Si139": 3.62}, "largest_move_of_a_host_atom_angstrom": {"within 5 Å": 2.38, "beyond": 0.18}, "hirshfeld_spins": {"C122": 0.49}, "hyperfine_couplings_MHz": [{"atom": "C122", "isotope": "C-13", "isotropic": 125.2, "principal_values": [61.2, 61.2, 253.1]}, {"atom": "Si141", "isotope": "Si-29", "isotropic": -79.0, "principal_values": [-88.8, -74.7, -73.4]}, {"atom": "Si172", "isotope": "Si-29", "isotropic": -80.4, "principal_values": [-88.8, -76.5, -76.0]}, {"atom": "Si150", "isotope": "Si-29", "isotropic": -71.8, "principal_values": [-80.8, -68.0, -66.7]}], "localised_orbitals": [{"eV": 0.69, "spin": "up", "filling": 1.0, "share_on_the_near_atoms": 0.77, "largest_shares": {"C122": 0.36, "C131": 0.07, "C121": 0.07, "C151": 0.06}}, {"eV": 2.82, "spin": "down", "filling": 0.0, "share_on_the_near_atoms": 0.69, "largest_shares": {"C122": 0.33}}], "included_correction_for_periodic_images_eV": 0.08, "near_atoms_angstrom": {"C122": [-0.08, -0.45, 0.18], "C121": [-1.49, -0.51, -0.55], "C131": [1.11, -1.18, -0.53], "C151": [0.02, -0.13, 1.76], "Si166": [-1.17, 1.34, 2.23], "Si144": [-2.89, 0.72, -0.07], "Si167": [1.74, 0.41, 2.41], "Si116": [1.23, -1.19, -2.49], "Si147": [2.92, -0.77, -0.03], "Si106": [-1.66, -0.48, -2.5], "Si137": [-0.78, 2.92, -0.55], "Si150": [-2.12, -2.23, -0.01], "Si141": [0.81, -3.01, 0.0], "C152": [-0.72, 2.8, 1.19], "C91": [0.0, 0.06, -3.15], "Si107": [0.39, 1.82, -2.56], "Si172": [-0.44, -1.83, 2.54], "Si139": [2.31, 2.26, -0.01], "C154": [2.12, 2.16, 1.81], "C125": [3.39, 0.96, -0.69], "C133": [-2.56, 2.42, -0.83], "C94": [2.12, 2.25, -3.17], "C92": [-0.89, 3.02, -3.25], "C127": [2.57, 3.95, -0.67], "C123": [-0.4, 4.72, -0.8]}}, "change of HSE06's formation energy in a cell of twice the area, eV": -0.03, "higher_forms_without_the_electronic_search": {"r²SCAN": [{"eV_higher": 0.57, "net_spin_moment_mu_B": 1, "new_bonds_angstrom": {"C121–C151": 1.52, "C122–C151": 1.51, "C131–C151": 1.53}, "broken_bonds_angstrom": {"C151–Si166": 3.73, "C151–Si167": 3.57, "C151–Si172": 3.63}}, {"eV_higher": 0.91, "net_spin_moment_mu_B": 1, "new_bonds_angstrom": {"C121–C122": 1.59, "C121–C131": 1.58, "C121–C151": 1.65}, "broken_bonds_angstrom": {"Si106–C121": 3.59, "C121–Si144": 3.49, "C121–Si150": 3.5}}, {"eV_higher": 1.04, "net_spin_moment_mu_B": 1, "new_bonds_angstrom": {"C121–C131": 1.58, "C122–C131": 1.59, "C131–C151": 1.64}, "broken_bonds_angstrom": {"Si116–C131": 3.55, "C131–Si141": 3.53, "C131–Si147": 3.48}}]}}, {"charge": "0", "formation_energy_eV": {"HSE06": 6.81, "HISS": 7.3, "r²SCAN": 6.81}, "in_HSE06": {"net_spin_moment_mu_B": 0, "atoms": [{"atom": "C121", "bonds_angstrom": {"C122": 1.594, "Si150": 1.911, "Si144": 1.927, "Si106": 1.961}, "bond_angles_degrees": [99.6, 101.6, 105.3, 105.4, 120.9, 122.3], "iao_charge": -0.75, "iao_charge_in_the_clean_stack": -1.06}, {"atom": "C131", "bonds_angstrom": {"C122": 1.565, "Si141": 1.924, "Si147": 1.933, "Si116": 1.954}, "bond_angles_degrees": [102.1, 102.1, 106.3, 106.7, 119.3, 119.3], "iao_charge": -0.74, "iao_charge_in_the_clean_stack": -1.05}, {"atom": "C122", "bonds_angstrom": {"C131": 1.565, "C121": 1.594, "C151": 1.619}, "bond_angles_degrees": [116.6, 119.4, 120.2], "iao_charge": -0.04, "iao_charge_in_the_clean_stack": -1.08}, {"atom": "C151", "bonds_angstrom": {"C122": 1.619, "Si172": 1.923, "Si167": 1.931, "Si166": 1.939}, "bond_angles_degrees": [102.0, 104.6, 109.2, 110.0, 115.4, 116.1], "iao_charge": -0.76, "iao_charge_in_the_clean_stack": -1.03}, {"atom": "Si139", "bonds_angstrom": {"C125": 1.874, "C154": 1.879, "C127": 1.889}, "bond_angles_degrees": [110.4, 111.2, 112.0], "iao_charge": 0.74, "iao_charge_in_the_clean_stack": 1.06}, {"atom": "Si107", "bonds_angstrom": {"C92": 1.889, "C91": 1.909, "C94": 1.914, "Si137": 2.448}, "bond_angles_degrees": [76.4, 104.6, 109.6, 110.1, 124.7, 125.4], "iao_charge": 0.73, "iao_charge_in_the_clean_stack": 1.06}, {"atom": "Si137", "bonds_angstrom": {"C152": 1.754, "C133": 1.886, "C123": 1.886, "Si107": 2.448}, "bond_angles_degrees": [98.9, 99.0, 103.2, 103.4, 113.6, 138.7], "iao_charge": 0.84, "iao_charge_in_the_clean_stack": 1.1}], "distances_across_the_defect_angstrom": {"C131–C122": 1.56, "C121–C122": 1.59, "C122–C151": 1.62, "C121–C131": 2.69, "C131–C151": 2.75, "C121–C151": 2.79}, "new_bonds_angstrom": {"Si107–Si137": 2.45, "C121–C122": 1.59, "C122–C131": 1.56, "C122–C151": 1.62}, "broken_bonds_angstrom": {"Si107–C122": 3.56, "C122–Si137": 3.47, "C122–Si139": 3.5}, "largest_move_of_a_host_atom_angstrom": {"within 5 Å": 2.37, "beyond": 0.2}, "hirshfeld_spins": {"C122": 0.48, "Si139": -0.38}, "localised_orbitals": [{"eV": 1.09, "spin": "up", "filling": 1.0, "share_on_the_near_atoms": 0.75, "largest_shares": {"C122": 0.37, "C131": 0.07, "C121": 0.07, "C151": 0.06}}, {"eV": 1.52, "spin": "down", "filling": 1.0, "share_on_the_near_atoms": 0.56, "largest_shares": {"Si139": 0.33, "Si137": 0.08, "Si107": 0.07, "C154": 0.05}}, {"eV": 3.12, "spin": "up", "filling": 0.0, "share_on_the_near_atoms": 0.52, "largest_shares": {"Si139": 0.31, "Si137": 0.06, "Si107": 0.06}}, {"eV": 3.18, "spin": "down", "filling": 0.0, "share_on_the_near_atoms": 0.7, "largest_shares": {"C122": 0.34}}], "included_correction_for_periodic_images_eV": 0.0, "near_atoms_angstrom": {"C122": [-0.06, -0.44, 0.18], "C121": [-1.48, -0.5, -0.55], "C131": [1.12, -1.19, -0.53], "C151": [0.03, -0.13, 1.76], "Si166": [-1.15, 1.34, 2.22], "Si144": [-2.88, 0.73, -0.07], "Si116": [1.22, -1.18, -2.48], "Si167": [1.76, 0.43, 2.42], "Si137": [-0.76, 2.87, -0.59], "Si106": [-1.66, -0.47, -2.5], "Si147": [2.94, -0.76, -0.03], "Si150": [-2.11, -2.23, -0.01], "C152": [-0.7, 2.78, 1.16], "Si141": [0.82, -3.01, -0.01], "Si139": [2.22, 2.21, -0.02], "Si107": [0.33, 1.84, -2.53], "C91": [-0.01, 0.07, -3.15], "Si172": [-0.42, -1.83, 2.54], "C154": [2.17, 2.16, 1.86], "C125": [3.44, 0.95, -0.67], "C133": [-2.58, 2.42, -0.83], "C94": [2.09, 2.24, -3.15], "C92": [-0.92, 3.03, -3.3], "C127": [2.59, 3.95, -0.65], "C123": [-0.4, 4.7, -0.81]}}, "change of HSE06's formation energy in a cell of twice the area, eV": -0.01, "higher_forms_without_the_electronic_search": {"HSE06": [{"eV_higher": 0.9, "net_spin_moment_mu_B": 2}], "r²SCAN": [{"eV_higher": 0.35, "net_spin_moment_mu_B": 2}, {"eV_higher": 0.6, "net_spin_moment_mu_B": 4}, {"eV_higher": 0.84, "net_spin_moment_mu_B": 0, "new_bonds_angstrom": {"C121–C151": 1.55, "C122–C151": 1.54, "C131–C151": 1.6}, "broken_bonds_angstrom": {"C151–Si166": 3.41, "C151–Si167": 3.5, "C151–Si172": 3.58}}, {"eV_higher": 1.47, "net_spin_moment_mu_B": 0}]}}, {"charge": "−1", "formation_energy_eV": {"HSE06": 9.02, "HISS": 9.51, "r²SCAN": 8.07}, "in_HSE06": {"net_spin_moment_mu_B": 3, "atoms": [{"atom": "C121", "bonds_angstrom": {"Si144": 1.828, "Si150": 1.829, "Si106": 1.835}, "bond_angles_degrees": [113.4, 113.5, 114.6], "iao_charge": -0.94, "iao_charge_in_the_clean_stack": -1.06}, {"atom": "C131", "bonds_angstrom": {"Si147": 1.834, "Si141": 1.841, "Si116": 1.845}, "bond_angles_degrees": [113.0, 114.2, 114.5], "iao_charge": -0.94, "iao_charge_in_the_clean_stack": -1.05}, {"atom": "C122", "bonds_angstrom": {"Si107": 1.799, "Si137": 1.814, "Si139": 1.832}, "bond_angles_degrees": [107.3, 114.8, 119.3], "iao_charge": -0.93, "iao_charge_in_the_clean_stack": -1.08}, {"atom": "C151", "bonds_angstrom": {"Si167": 1.841, "Si172": 1.852, "Si166": 1.859}, "bond_angles_degrees": [116.3, 117.3, 125.5], "iao_charge": -0.87, "iao_charge_in_the_clean_stack": -1.03}], "distances_across_the_defect_angstrom": {"C121–C131": 3.3, "C131–C122": 3.31, "C121–C122": 3.32, "C121–C151": 3.7, "C131–C151": 3.71, "C122–C151": 3.79}, "largest_move_of_a_host_atom_angstrom": {"within 5 Å": 0.46, "beyond": 0.11}, "hirshfeld_spins": {"C151": 0.54, "C122": 0.48, "C121": 0.45, "C131": 0.45}, "hyperfine_couplings_MHz": [{"atom": "C122", "isotope": "C-13", "isotropic": 44.1, "principal_values": [26.6, 26.9, 78.8]}, {"atom": "C121", "isotope": "C-13", "isotropic": 43.7, "principal_values": [27.2, 27.6, 76.4]}, {"atom": "C131", "isotope": "C-13", "isotropic": 42.0, "principal_values": [25.6, 25.9, 74.6]}, {"atom": "C151", "isotope": "C-13", "isotropic": 21.3, "principal_values": [1.5, 1.6, 60.8]}], "localised_orbitals": [{"eV": 0.09, "spin": "up", "filling": 1.0, "share_on_the_near_atoms": 0.47, "largest_shares": {"C151": 0.26, "C152": 0.09, "C181": 0.08, "C123": 0.05}}, {"eV": 0.43, "spin": "up", "filling": 1.0, "share_on_the_near_atoms": 0.66, "largest_shares": {"C122": 0.25, "C121": 0.21, "C131": 0.07}}, {"eV": 0.62, "spin": "up", "filling": 1.0, "share_on_the_near_atoms": 0.63, "largest_shares": {"C131": 0.26, "C121": 0.14, "C122": 0.09, "C132": 0.04}}, {"eV": 0.96, "spin": "down", "filling": 1.0, "share_on_the_near_atoms": 0.71, "largest_shares": {"C131": 0.17, "C121": 0.17, "C122": 0.13, "C151": 0.08}}, {"eV": 2.42, "spin": "down", "filling": 0.0, "share_on_the_near_atoms": 0.77, "largest_shares": {"C151": 0.49}}, {"eV": 2.68, "spin": "down", "filling": 0.0, "share_on_the_near_atoms": 0.77, "largest_shares": {"C121": 0.26, "C131": 0.17, "C122": 0.15}}, {"eV": 2.79, "spin": "down", "filling": 0.0, "share_on_the_near_atoms": 0.75, "largest_shares": {"C122": 0.24, "C131": 0.22, "C121": 0.11}}], "included_correction_for_periodic_images_eV": 0.08, "near_atoms_angstrom": {"C131": [1.36, -1.35, -0.7], "C121": [-1.84, -0.53, -0.74], "C122": [0.5, 1.84, -0.85], "C151": [-0.03, 0.04, 2.44], "Si139": [2.1, 2.18, -0.03], "Si147": [2.95, -0.74, -0.03], "Si150": [-2.12, -2.19, -0.03], "Si144": [-2.96, 0.76, -0.07], "Si137": [-0.87, 2.93, -0.36], "Si141": [0.8, -2.97, -0.01], "Si166": [-1.25, 1.45, 2.43], "Si116": [1.26, -1.24, -2.54], "Si106": [-1.71, -0.5, -2.57], "Si167": [1.75, 0.5, 2.58], "Si107": [0.44, 1.69, -2.65], "Si172": [-0.46, -1.75, 2.62], "C91": [-0.01, -0.03, -3.23], "C152": [-0.85, 2.91, 1.37]}}, "change of HSE06's formation energy in a cell of twice the area, eV": -0.05, "higher_forms_without_the_electronic_search": {"HSE06": [{"eV_higher": 0.16, "net_spin_moment_mu_B": 1}], "r²SCAN": [{"eV_higher": 0.15, "net_spin_moment_mu_B": 1}, {"eV_higher": 1.2, "net_spin_moment_mu_B": 1, "new_bonds_angstrom": {"Si107–Si137": 2.38, "C121–C122": 1.61, "C122–C131": 1.58, "C122–C151": 1.64}, "broken_bonds_angstrom": {"Si107–C122": 3.52, "C122–Si137": 3.4, "C122–Si139": 3.37}}, {"eV_higher": 1.76, "net_spin_moment_mu_B": 3, "new_bonds_angstrom": {"C121–C151": 1.58, "C122–C151": 1.57, "C131–C151": 1.58}, "broken_bonds_angstrom": {"C151–Si166": 3.53, "C151–Si167": 3.46, "C151–Si172": 3.52}}]}}, {"charge": "−2", "formation_energy_eV": {"HSE06": 11.13, "HISS": 12.09, "r²SCAN": 9.78}, "in_HSE06": {"net_spin_moment_mu_B": 2, "atoms": [{"atom": "C121", "bonds_angstrom": {"Si106": 1.817, "Si144": 1.824, "Si150": 1.827}, "bond_angles_degrees": [112.9, 114.0, 115.2], "iao_charge": -0.97, "iao_charge_in_the_clean_stack": -1.06}, {"atom": "C131", "bonds_angstrom": {"Si116": 1.833, "Si147": 1.836, "Si141": 1.842}, "bond_angles_degrees": [114.1, 114.2, 115.2], "iao_charge": -0.92, "iao_charge_in_the_clean_stack": -1.05}, {"atom": "C122", "bonds_angstrom": {"Si107": 1.786, "Si137": 1.811, "Si139": 1.831}, "bond_angles_degrees": [107.7, 114.0, 119.9], "iao_charge": -0.95, "iao_charge_in_the_clean_stack": -1.08}, {"atom": "C151", "bonds_angstrom": {"Si167": 1.777, "Si172": 1.781, "Si166": 1.796}, "bond_angles_degrees": [115.6, 116.9, 126.0], "iao_charge": -1.21, "iao_charge_in_the_clean_stack": -1.03}], "distances_across_the_defect_angstrom": {"C121–C131": 3.31, "C121–C122": 3.31, "C131–C122": 3.32, "C121–C151": 3.7, "C131–C151": 3.72, "C122–C151": 3.78}, "largest_move_of_a_host_atom_angstrom": {"within 5 Å": 0.45, "beyond": 0.14}, "hirshfeld_spins": {"C131": 0.45, "C122": 0.43, "C121": 0.4}, "hyperfine_couplings_MHz": [{"atom": "C122", "isotope": "C-13", "isotropic": 64.4, "principal_values": [40.5, 41.3, 111.4]}, {"atom": "C131", "isotope": "C-13", "isotropic": 60.0, "principal_values": [34.9, 35.6, 109.4]}, {"atom": "C121", "isotope": "C-13", "isotropic": 60.9, "principal_values": [38.9, 39.6, 104.2]}, {"atom": "Si116", "isotope": "Si-29", "isotropic": 14.9, "principal_values": [14.4, 14.9, 15.5]}], "localised_orbitals": [{"eV": 1.09, "spin": "up", "filling": 1.0, "share_on_the_near_atoms": 0.66, "largest_shares": {"C121": 0.22, "C131": 0.18, "C122": 0.12, "C126": 0.04}}, {"eV": 1.21, "spin": "down", "filling": 1.0, "share_on_the_near_atoms": 0.68, "largest_shares": {"C151": 0.2, "C121": 0.12, "C131": 0.11, "C122": 0.1}}, {"eV": 1.71, "spin": "up", "filling": 1.0, "share_on_the_near_atoms": 0.72, "largest_shares": {"C151": 0.54}}, {"eV": 1.95, "spin": "down", "filling": 1.0, "share_on_the_near_atoms": 0.75, "largest_shares": {"C151": 0.35, "C121": 0.1, "C122": 0.08, "C131": 0.06}}, {"eV": 3.01, "spin": "down", "filling": 0.0, "share_on_the_near_atoms": 0.76, "largest_shares": {"C121": 0.26, "C122": 0.22, "C131": 0.1}}, {"eV": 3.15, "spin": "down", "filling": 0.0, "share_on_the_near_atoms": 0.75, "largest_shares": {"C131": 0.3, "C122": 0.17, "C121": 0.1}}], "included_correction_for_periodic_images_eV": 0.3, "near_atoms_angstrom": {"C121": [-1.84, -0.52, -0.76], "C131": [1.37, -1.36, -0.72], "C122": [0.49, 1.84, -0.86], "C151": [-0.03, 0.04, 2.43], "Si139": [2.08, 2.18, -0.02], "Si150": [-2.11, -2.17, -0.02], "Si147": [2.94, -0.74, -0.01], "Si144": [-2.94, 0.76, -0.07], "Si166": [-1.19, 1.41, 2.43], "Si141": [0.8, -2.96, 0.0], "Si137": [-0.86, 2.93, -0.36], "Si116": [1.26, -1.24, -2.54], "Si106": [-1.71, -0.49, -2.57], "Si167": [1.68, 0.49, 2.6], "Si172": [-0.44, -1.68, 2.63], "Si107": [0.44, 1.69, -2.64], "C91": [-0.01, -0.03, -3.24], "C152": [-0.86, 2.91, 1.37]}}, "change of HSE06's formation energy in a cell of twice the area, eV": 0.0, "higher_forms_without_the_electronic_search": {"r²SCAN": [{"eV_higher": 0.59, "net_spin_moment_mu_B": 0}]}}, {"charge": "−3", "formation_energy_eV": {"HSE06": 13.9, "HISS": 15.24, "r²SCAN": 12.19}, "in_HSE06": {"net_spin_moment_mu_B": 1, "atoms": [{"atom": "C121", "bonds_angstrom": {"Si150": 1.777, "Si106": 1.778, "Si144": 1.788}, "bond_angles_degrees": [113.2, 113.3, 115.5], "iao_charge": -1.17, "iao_charge_in_the_clean_stack": -1.06}, {"atom": "C131", "bonds_angstrom": {"Si147": 1.837, "Si116": 1.842, "Si141": 1.844}, "bond_angles_degrees": [114.6, 115.8, 115.8], "iao_charge": -0.85, "iao_charge_in_the_clean_stack": -1.05}, {"atom": "C122", "bonds_angstrom": {"Si107": 1.746, "Si137": 1.773, "Si139": 1.777}, "bond_angles_degrees": [107.2, 114.0, 120.1], "iao_charge": -1.19, "iao_charge_in_the_clean_stack": -1.08}, {"atom": "C151", "bonds_angstrom": {"Si167": 1.775, "Si172": 1.778, "Si166": 1.798}, "bond_angles_degrees": [115.6, 117.7, 125.7], "iao_charge": -1.2, "iao_charge_in_the_clean_stack": -1.03}], "distances_across_the_defect_angstrom": {"C131–C122": 3.34, "C121–C131": 3.34, "C121–C122": 3.35, "C121–C151": 3.71, "C131–C151": 3.74, "C122–C151": 3.79}, "largest_move_of_a_host_atom_angstrom": {"within 5 Å": 0.46, "beyond": 0.14}, "hirshfeld_spins": {"C131": 0.54}, "hyperfine_couplings_MHz": [{"atom": "C131", "isotope": "C-13", "isotropic": 117.9, "principal_values": [58.7, 58.8, 236.3]}, {"atom": "Si116", "isotope": "Si-29", "isotropic": 33.6, "principal_values": [31.8, 33.3, 35.7]}, {"atom": "Si147", "isotope": "Si-29", "isotropic": 32.1, "principal_values": [31.2, 31.3, 33.9]}, {"atom": "Si141", "isotope": "Si-29", "isotropic": 31.5, "principal_values": [30.4, 30.7, 33.2]}], "localised_orbitals": [{"eV": 2.17, "spin": "up", "filling": 1.0, "share_on_the_near_atoms": 0.73, "largest_shares": {"C151": 0.37, "C122": 0.1, "C121": 0.09}}, {"eV": 2.23, "spin": "down", "filling": 1.0, "share_on_the_near_atoms": 0.73, "largest_shares": {"C151": 0.41, "C122": 0.08, "C121": 0.08}}, {"eV": 2.44, "spin": "up", "filling": 1.0, "share_on_the_near_atoms": 0.75, "largest_shares": {"C122": 0.3, "C121": 0.27}}, {"eV": 2.6, "spin": "down", "filling": 1.0, "share_on_the_near_atoms": 0.76, "largest_shares": {"C122": 0.29, "C121": 0.28}}, {"eV": 3.61, "spin": "down", "filling": 0.0, "share_on_the_near_atoms": 0.73, "largest_shares": {"C131": 0.47}}], "included_correction_for_periodic_images_eV": 0.69, "near_atoms_angstrom": {"C121": [-1.84, -0.54, -0.75], "C131": [1.39, -1.38, -0.72], "C122": [0.51, 1.84, -0.86], "C151": [-0.03, 0.04, 2.44], "Si139": [2.05, 2.19, -0.04], "Si144": [-2.92, 0.72, -0.09], "Si150": [-2.13, -2.14, -0.04], "Si137": [-0.82, 2.9, -0.37], "Si166": [-1.2, 1.41, 2.41], "Si147": [2.95, -0.73, -0.01], "Si141": [0.79, -2.97, 0.0], "Si106": [-1.71, -0.5, -2.52], "Si116": [1.25, -1.23, -2.55], "Si167": [1.68, 0.5, 2.59], "Si172": [-0.45, -1.67, 2.62], "Si107": [0.45, 1.7, -2.6], "C91": [-0.01, -0.02, -3.24], "C152": [-0.86, 2.92, 1.36]}}, "change of HSE06's formation energy in a cell of twice the area, eV": 0.09}, {"charge": "−4", "formation_energy_eV": {"HSE06": 17.14, "HISS": 18.95, "r²SCAN": 15.07}, "in_HSE06": {"net_spin_moment_mu_B": 0, "atoms": [{"atom": "C121", "bonds_angstrom": {"Si106": 1.77, "Si150": 1.772, "Si144": 1.773}, "bond_angles_degrees": [114.3, 114.5, 115.4], "iao_charge": -1.19, "iao_charge_in_the_clean_stack": -1.06}, {"atom": "C131", "bonds_angstrom": {"Si147": 1.778, "Si116": 1.778, "Si141": 1.784}, "bond_angles_degrees": [114.2, 115.4, 115.4], "iao_charge": -1.19, "iao_charge_in_the_clean_stack": -1.05}, {"atom": "C122", "bonds_angstrom": {"Si107": 1.737, "Si137": 1.758, "Si139": 1.772}, "bond_angles_degrees": [108.4, 115.5, 120.2], "iao_charge": -1.21, "iao_charge_in_the_clean_stack": -1.08}, {"atom": "C151", "bonds_angstrom": {"Si167": 1.775, "Si172": 1.777, "Si166": 1.793}, "bond_angles_degrees": [116.1, 117.0, 126.4], "iao_charge": -1.2, "iao_charge_in_the_clean_stack": -1.03}], "distances_across_the_defect_angstrom": {"C121–C131": 3.38, "C121–C122": 3.38, "C131–C122": 3.38, "C121–C151": 3.75, "C131–C151": 3.76, "C122–C151": 3.83}, "largest_move_of_a_host_atom_angstrom": {"within 5 Å": 0.48, "beyond": 0.14}, "localised_orbitals": [{"eV": 1.82, "spin": "both", "filling": 1.0, "share_on_the_near_atoms": 0.66, "largest_shares": {"C131": 0.14, "C121": 0.14, "C122": 0.12, "C151": 0.11}}, {"eV": 2.58, "spin": "both", "filling": 1.0, "share_on_the_near_atoms": 0.73, "largest_shares": {"C151": 0.44}}, {"eV": 2.95, "spin": "both", "filling": 1.0, "share_on_the_near_atoms": 0.77, "largest_shares": {"C121": 0.22, "C122": 0.19, "C131": 0.17}}, {"eV": 3.08, "spin": "both", "filling": 1.0, "share_on_the_near_atoms": 0.73, "largest_shares": {"C131": 0.22, "C122": 0.19, "C121": 0.16}}], "included_correction_for_periodic_images_eV": 1.23, "near_atoms_angstrom": {"C121": [-1.88, -0.53, -0.76], "C131": [1.39, -1.39, -0.72], "C122": [0.5, 1.87, -0.87], "C151": [-0.04, 0.05, 2.46], "Si139": [2.04, 2.17, -0.05], "Si150": [-2.11, -2.14, -0.05], "Si147": [2.92, -0.77, -0.04], "Si144": [-2.94, 0.73, -0.1], "Si166": [-1.2, 1.41, 2.4], "Si141": [0.83, -2.93, -0.03], "Si137": [-0.83, 2.91, -0.37], "Si116": [1.26, -1.24, -2.48], "Si106": [-1.71, -0.49, -2.52], "Si167": [1.68, 0.49, 2.58], "Si172": [-0.44, -1.68, 2.6], "Si107": [0.44, 1.7, -2.6], "C91": [0.0, -0.03, -3.24], "C152": [-0.86, 2.92, 1.36]}}, "change of HSE06's formation energy in a cell of twice the area, eV": 0.1}], "to_add_to_HSE06's_formation_energies_eV": {"with Si from 4H-SiC that is in equilibrium with the element C": -0.55}, "charges_tried_and_not_held": {"r²SCAN": {"+4": "a hole lay in the stack's own filled states, wholly or in part"}}, "agreement_of_the_functionals": {"formation_energies_of_one_sign": "7 of 7"}, "run_times": ["r²SCAN relaxation in our DFT code, 8 runs (282 to 283 atoms): 42 to 388 s each on 16 vCPUs (AMD EPYC, Intel Xeon, Intel Xeon 6975P-C).", "search of the defect's forms with the learned potential PET-MAD, 2 runs (282 atoms): 410 to 513 s each on 16 vCPUs (Intel Xeon).", "r²SCAN single point with a search for lower states in our DFT code (283 atoms): 96 s on 16 vCPUs (AMD EPYC).", "r²SCAN rough single points on the proposed forms in our DFT code, 6 runs (282 atoms): 37 to 183 s each on 16 vCPUs (AMD EPYC 9755, Intel Xeon 6975P-C).", "r²SCAN relaxation in our DFT code, 31 runs (282 to 283 atoms): 10 to 32 s each on one H100.", "relaxations with a learned potential, and not DFT, 14 runs (282 atoms): 4 to 23 s each on one shared H100.", "r²SCAN single point with a search for lower states in our DFT code, 8 runs (282 atoms): 11 to 38 s each on one H100.", "HSE06 relaxation in our DFT code (283 atoms): 272 s on 16 vCPUs (AMD EPYC).", "HSE06 single point with a search for lower states in our DFT code, 19 runs (282 to 283 atoms): 31 to 148 s each on one H100.", "HSE06 relaxation in our DFT code, 17 runs (282 to 565 atoms): 16 to 69 s each on one H100.", "HISS single point with a search for lower states in our DFT code, 7 runs (282 atoms): 45 to 114 s each on one H100.", "HISS single point with a search for lower states in our DFT code (283 atoms): 56 s on one H200.", "TASK single point with a search for lower states in our DFT code, 7 runs (282 atoms): 11 to 39 s each on one H100.", "TASK single point with a search for lower states in our DFT code (283 atoms): 86 s on 16 vCPUs (AMD EPYC).", "HSE06 relaxation in our DFT code (566 atoms): 36 s on one H200."]}